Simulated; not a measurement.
{"material": "P6₃/mmc Ti₂AlC(0001) on Fm-3m Pd(111)", "family": "joints between two conductors", "design": {"substrate": "Pd", "film": "Ti2AlC", "fit": 1}, "method": "One abrupt interface between two stoichiometric slabs in vacuum, at 0 K, with the film strained to the substrate. Indices are on the axes of each space group's standard setting. Each crystal was relaxed beforehand in r²SCAN+rVV10 in VASP. The learned potential PET-MAD ranked its faces and endings, and with D3 chose the arrangement, and but for magnetic metals and some other magnets set the film's thinning and inner displacements and each slab's far face, which DFT holds as they are. r²SCAN+rVV10 in our DFT code (PAW, 480 eV, dipole correction) relaxed up to 6 Å on each side of the interface, and the same atoms of each slab alone, for up to three pairs of endings. The values are those of the pair with the highest work of separation less the cost of its two cuts, which is the potential's less what the bare slabs gain in DFT.", "check_against_measurements": {"summary": "The works were compared with published values for 30 pairs. The 6 pairs of solid elements, whose values rest on estimated surface energies, were 0.27 J/m² off (root mean square), but the 24 of a metal on a carbide, nitride or boride, mostly measured as liquid drops and then raised by 28% (the median by which the solid metals' calculated surface energies exceed their liquids' measured surface tensions), were 1.3 J/m² too high on average, and their differences hardly beat predicting none (1.15 against 1.26 J/m²). The work functions of 41 faces, nearly all of elements, were 0.31 eV off, and 0.11 eV too low on average. Works between other compounds, and the distance, are unchecked. About a fifth of the library was added after this comparison: most of its magnets, ordered alloys and semimetals, every crystal of over 24 atoms, and those with Pr, Nd or a noble gas.", "properties": {"work of separation": {"bar": "missed, with an error in a change of 1.18 J/m², against a bar of 0.45 and 1.44 for predicting no change", "least_change_taken_as_resolved": "1.45 J/m²"}, "contact potential": {"bar": "missed, with an error in a change of 0.41 eV, against a bar of 0.30 and 0.82 for predicting no change", "least_change_taken_as_resolved": "0.45 eV"}}}, "warnings": ["Nothing tests how far the two crystals would react in time, or whether this interface could be grown. Other faces, endings or oxygen contents can give very different values."], "substrate": {"formula": "Pd", "space_group": "Fm-3m", "lattice_lengths_A": [3.897, 3.897, 3.897], "face": "(111)", "cells_in_the_ending": 1, "outer_planes_before_relaxing": "Pd, Pd at 2.3 Å", "bare_work_function_eV": 5.34}, "film": {"formula": "Ti2AlC", "space_group": "P6_3/mmc", "lattice_lengths_A": [3.052, 3.052, 13.682], "face": "(0001)", "cells_in_the_ending": 1, "outer_planes_before_relaxing": "Ti, C at 1.1 Å, Ti at 2.3 Å", "on_the_relaxed_bare_face": "each element's outermost atom lies at a depth of 0.0 Å for Ti, 1.1 Å for C and 4.5 Å for Al", "note": "The lattice lengths are the unstrained crystal's, and the bare levels the strained film's.", "bare_work_function_eV": 4.77}, "fit": "7 cells of Ti₂AlC(0001) on 9 of Pd(111), with [1-540] along [10-1], in 59.2 Å² and 110 atoms; the film is strained by +2.4% and +2.4% in the plane and −1.1% along its normal", "values": {"work_of_separation_J_per_m2": 5.65, "shortest_distance_across_A": 2.35, "contact_potential_eV": -0.57}, "standard_errors": {}, "definitions": {"work_of_separation_J_per_m2": "The energy to part the interface into two relaxed slabs, with the film still strained.", "shortest_distance_across_A": "The shortest distance between an atom of the substrate and one of the film.", "contact_potential_eV": "The film's work function less the substrate's, on the bare faces that join."}, "search": ["the learned potential PET-MAD, with D3's dispersion, relaxed 32 placings of 2 pairs of endings, and has a work of separation of 5.93 J/m² for this one", "Ti₂AlC ends, before relaxing and in one cell of its face, in Ti, C at 1.1 Å, Ti at 2.3 Å"], "other_endings": ["in the same DFT with Ti₂AlC ending in Al, Ti at 2.3 Å, which ranks 0.91 J/m² behind: contact potential −1.00 eV and work of separation 4.73 J/m², with a bare work function of 4.34 eV for Ti₂AlC and Al–Pd nearest across (its joined cell's furthest atom, of Al, moved 0.89 Å)"], "bonding": "shortest distance across 2.35 Å (Ti–Pd, the film's atom first); contacts within 1.17 times their covalent radii and 0.7 Å of both atoms' shortest: Ti–Pd 30.4 per nm² at 2.35–3.04 Å", "structure": {"cell_A": [[8.267, 0.0, 0.0], [-4.134, 7.16, 0.0], [0.0, 0.0, 38.4]], "symbols": "Pd Pd Pd Pd Pd Pd Pd Pd Pd Pd Pd Pd Pd Pd Pd Pd Pd Pd Pd Pd Pd Pd Pd Pd Pd Pd Pd Pd Pd Pd Pd Pd Pd Pd Pd Pd Pd Pd Pd Pd Pd Pd Pd Pd Pd Pd Pd Pd Pd Pd Pd Pd Pd Pd Al Ti C Ti Al Ti C Ti Al Ti C Ti Al Ti C Ti Al Ti C Ti Al Ti C Ti Al Ti C Ti Al Ti C Ti Al Ti C Ti Al Ti C Ti Al Ti C Ti Al Ti C Ti Al Ti C Ti Al Ti C Ti", "substrate_atoms": 54, "positions_from_the_learned_potential_A": [[1.38, 0.8, 6.9], [0.0, 1.59, 9.15], [-1.38, 2.39, 11.38], [1.38, 0.8, 13.6], [0.02, 1.62, 15.87], [0.03, 0.08, 18.16], [0.0, 3.18, 6.9], [-1.38, 3.97, 9.15], [5.51, 4.77, 11.38], [0.0, 3.19, 13.62], [-1.4, 3.97, 15.88], [-1.33, 2.37, 18.22], [-1.38, 5.57, 6.9], [-2.75, 6.36, 9.15], [-4.13, 7.16, 11.38], [-1.38, 5.57, 13.6], [-2.78, 6.36, 15.83], [5.46, 4.8, 18.17], [4.14, 0.8, 6.9], [2.76, 1.59, 9.15], [1.38, 2.39, 11.38], [4.14, 0.8, 13.6], [2.77, 1.62, 15.82], [2.72, 0.04, 18.0], [2.76, 3.18, 6.9], [1.38, 3.97, 9.15], [0.0, 4.77, 11.38], [2.75, 3.19, 13.61], [1.38, 4.01, 15.88], [1.49, 2.48, 18.14], [1.38, 5.57, 6.9], [0.0, 6.36, 9.15], [-1.38, 7.16, 11.38], [1.39, 5.57, 13.61], [-0.0, 6.35, 15.83], [-0.1, 4.78, 18.17], [6.89, 0.8, 6.9], [5.51, 1.59, 9.15], [4.13, 2.39, 11.38], [6.9, 0.8, 13.61], [5.55, 1.57, 15.85], [1.37, 7.05, 18.13], [5.51, 3.18, 6.9], [4.13, 3.97, 9.15], [2.76, 4.77, 11.38], [5.51, 3.18, 13.62], [4.14, 3.97, 15.88], [4.24, 2.3, 18.11], [4.14, 5.57, 6.9], [2.76, 6.36, 9.15], [1.38, 7.16, 11.38], [4.13, 5.56, 13.61], [2.77, 6.36, 15.88], [2.8, 4.79, 18.2], [1.18, 0.21, 31.5], [0.58, 1.91, 29.3], [2.36, 1.57, 28.15], [1.17, 0.21, 27.02], [0.58, 1.91, 24.8], [1.17, 0.2, 22.58], [2.34, 1.55, 21.42], [0.54, 1.89, 20.3], [-1.18, 2.25, 31.5], [-1.78, 3.96, 29.3], [-0.01, 3.61, 28.15], [-1.19, 2.25, 27.02], [-1.78, 3.96, 24.8], [-1.19, 2.25, 22.59], [0.0, 3.6, 21.45], [-1.76, 3.94, 20.3], [2.36, 6.34, 31.5], [5.9, 0.89, 29.3], [7.67, 0.55, 28.15], [2.35, 6.34, 27.02], [5.9, 0.89, 24.8], [2.35, 6.35, 22.58], [7.66, 0.53, 21.45], [5.91, 0.94, 20.31], [4.72, 4.3, 31.5], [4.13, 6.0, 29.3], [-2.37, 5.66, 28.15], [4.72, 4.3, 27.02], [4.13, 6.0, 24.8], [4.72, 4.3, 22.59], [-2.36, 5.66, 21.44], [4.13, 5.96, 20.32], [4.13, 1.23, 31.5], [3.54, 2.93, 29.3], [5.31, 2.59, 28.15], [4.13, 1.23, 27.02], [3.54, 2.93, 24.8], [4.12, 1.23, 22.57], [5.29, 2.61, 21.44], [3.48, 2.96, 20.32], [-0.59, 5.32, 31.5], [-1.19, 7.02, 29.3], [0.58, 6.68, 28.15], [-0.6, 5.32, 27.02], [-1.19, 7.03, 24.8], [-0.59, 5.31, 22.58], [0.59, 6.69, 21.44], [-1.17, 7.01, 20.33], [1.77, 3.27, 31.5], [1.17, 4.98, 29.3], [2.95, 4.64, 28.15], [1.76, 3.27, 27.02], [1.17, 4.98, 24.8], [1.76, 3.26, 22.58], [2.94, 4.64, 21.48], [1.19, 4.99, 20.31]], "relaxed_positions_A": [[1.38, 0.8, 6.9], [0.0, 1.59, 9.15], [-1.38, 2.39, 11.38], [1.36, 0.81, 13.61], [0.02, 1.62, 15.88], [0.01, 0.06, 18.2], [0.0, 3.18, 6.9], [-1.38, 3.97, 9.15], [5.51, 4.77, 11.38], [-0.02, 3.2, 13.62], [-1.4, 3.97, 15.89], [-1.35, 2.37, 18.23], [-1.38, 5.57, 6.9], [-2.75, 6.36, 9.15], [-4.13, 7.16, 11.38], [-1.4, 5.58, 13.61], [-2.78, 6.36, 15.86], [5.47, 4.79, 18.2], [4.14, 0.8, 6.9], [2.76, 1.59, 9.15], [1.38, 2.39, 11.38], [4.12, 0.81, 13.61], [2.76, 1.61, 15.84], [2.72, 0.03, 18.03], [2.76, 3.18, 6.9], [1.38, 3.97, 9.15], [0.0, 4.77, 11.38], [2.73, 3.2, 13.62], [1.37, 4.02, 15.9], [1.45, 2.47, 18.16], [1.38, 5.57, 6.9], [0.0, 6.36, 9.15], [-1.38, 7.16, 11.38], [1.36, 5.59, 13.63], [-0.01, 6.36, 15.85], [-0.07, 4.79, 18.19], [6.89, 0.8, 6.9], [5.51, 1.59, 9.15], [4.13, 2.39, 11.38], [6.88, 0.81, 13.62], [5.54, 1.57, 15.87], [1.36, 7.06, 18.17], [5.51, 3.18, 6.9], [4.13, 3.97, 9.15], [2.76, 4.77, 11.38], [5.49, 3.19, 13.62], [4.13, 3.97, 15.9], [4.21, 2.31, 18.13], [4.14, 5.57, 6.9], [2.76, 6.36, 9.15], [1.38, 7.16, 11.38], [4.11, 5.58, 13.63], [2.77, 6.37, 15.9], [2.8, 4.78, 18.24], [1.19, 0.2, 31.57], [0.59, 1.91, 29.37], [2.36, 1.57, 28.23], [1.18, 0.2, 27.09], [0.59, 1.91, 24.87], [1.18, 0.2, 22.62], [2.35, 1.55, 21.47], [0.56, 1.89, 20.34], [-1.17, 2.25, 31.57], [-1.77, 3.95, 29.37], [0.0, 3.61, 28.23], [-1.18, 2.25, 27.09], [-1.77, 3.96, 24.87], [-1.19, 2.25, 22.63], [0.01, 3.6, 21.49], [-1.75, 3.93, 20.34], [2.37, 6.34, 31.57], [5.91, 0.89, 29.37], [7.68, 0.55, 28.23], [2.36, 6.34, 27.09], [5.91, 0.89, 24.87], [2.36, 6.34, 22.63], [7.67, 0.53, 21.5], [5.93, 0.92, 20.34], [4.73, 4.3, 31.57], [4.14, 6.0, 29.37], [-2.36, 5.66, 28.23], [4.73, 4.3, 27.09], [4.14, 6.0, 24.87], [4.73, 4.29, 22.63], [-2.35, 5.65, 21.49], [4.14, 5.97, 20.36], [4.14, 1.23, 31.57], [3.55, 2.93, 29.37], [5.32, 2.59, 28.23], [4.14, 1.23, 27.09], [3.55, 2.93, 24.87], [4.13, 1.23, 22.61], [5.3, 2.6, 21.49], [3.51, 2.95, 20.35], [-0.58, 5.32, 31.57], [-1.18, 7.02, 29.37], [0.59, 6.68, 28.23], [-0.59, 5.32, 27.09], [-1.18, 7.03, 24.87], [-0.59, 5.3, 22.63], [0.6, 6.68, 21.49], [-1.16, 6.99, 20.36], [1.78, 3.27, 31.57], [1.18, 4.98, 29.37], [2.95, 4.64, 28.23], [1.77, 3.27, 27.09], [1.18, 4.98, 24.87], [1.76, 3.26, 22.62], [2.95, 4.63, 21.52], [1.19, 4.98, 20.35]], "largest_force_eV_per_A": 0.013}, "run_times": ["structure search with the learned potential PET-MAD and D3 (110 atoms): 131 s on 16 vCPUs (AMD EPYC).", "r²SCAN+rVV10 relaxation of a slab in our DFT code, 5 runs (54 to 110 atoms): 42 to 343 s each on 16 vCPUs (AMD EPYC, Intel Xeon).", "r²SCAN+rVV10 single point of a slab in our DFT code, 5 runs (54 to 110 atoms): 127 to 980 s each on 16 vCPUs (AMD EPYC, Intel Xeon)."]}